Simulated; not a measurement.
{"formula": "RbTl3Np2Se6", "space_group": "C2/m", "property": "electric field gradients and quadrupole couplings", "method": {"name": "r²SCAN+rVV10", "program": "dft", "known_error": "In our tests on 74 crystals, none a known magnet or with a U, 83 quadrupole couplings lay typically 10% from the measured ones, but small ones can be far off, and in four salts with nearly degenerate d orbitals Fe's Mössbauer splittings were mostly 1.6 to 3 times too large."}, "notes": ["The gradients are for atoms at rest. Vzz is the tensor's principal value of largest size. A coupling is the size of eQVzz/h, for the isotope's tabulated quadrupole moment Q (Stone, IAEA, INDC(NDS)-0833, 2021). A site's number counts its element's sites in the structure's order.", "Spin–orbit coupling is left out, which can move the gradients at and beside Tl and Np. In our tests it moved some heavy elements' by next to nothing, and Bi's in Bi₂Se₃ by over half.", "We haven't compared a gradient at Tl1 and Tl2 with measurement, so the known error doesn't cover it.", "The gradients are those of the magnetic state, whose order, uneven filling of the orbitals or slight distortion can give a site a gradient or an asymmetry that the structure's symmetry forbids. Where it makes a site's atoms differ, the largest is given. An NQR line leaves out the hyperfine field of that order, which would split it.", "The remaining notes are on the crystal's structure and ground state.", "A partly filled 5f shell has several states in r²SCAN, and a calculation can end in one that is up to 0.1 eV per atom above the lowest, with another gap and another ranking of the magnetic orders.", "The ground state's moments on neptunium are the spins alone, without the orbital moments that spin–orbit coupling brings. The real moments on neptunium, and their order, may be quite different, or they may vanish.", "r²SCAN puts the filled 5f levels of neptunium too high and the empty ones too low, so the real gap may be much wider than r²SCAN's.", "With spin–orbit coupling a gap in r²SCAN+rVV10 is usually too narrow, so it needn't be nearer the real one than the gap without.", "r²SCAN+rVV10 can choose the wrong magnetic order, or give one to a crystal that really has none."], "caution": "Some of these results are doubtful; see the notes after them.", "structure": {"cell": {"a": 19.61, "b": 4.278, "c": 9.118, "beta": 102.88}, "sites": [["Rb", "2a", 0, 0, 0], ["Tl", "2c", 0, 0, 0.5], ["Tl", "4i", 0.3435, 0, 0.1685], ["Np", "4i", 0.3257, 0, 0.6653], ["Se", "4i", 0.176, 0, 0.557], ["Se", "4i", 0.1834, 0, 0.1298], ["Se", "4i", 0.4643, 0, 0.7205]], "relaxed_in": "r²SCAN+rVV10", "starting_structure": "a calculated one from the Alexandria database"}, "values": {"sites": {"Rb": {"Vzz_1e21_V_per_m2": 5.59, "asymmetry": 0.91, "Vzz_axis": "at 80° to its shortest bond (to Se)", "isotope": "87Rb", "quadrupole_coupling_size_MHz": 18.1, "highest_NQR_line_MHz": 10.2}, "Tl1": {"Vzz_1e21_V_per_m2": 22.4, "asymmetry": 0.14}, "Tl2": {"Vzz_1e21_V_per_m2": -14.0, "asymmetry": 0.34}, "Np": {"Vzz_1e21_V_per_m2": null}, "Se1": {"Vzz_1e21_V_per_m2": 2.26, "asymmetry": 0.65}, "Se2": {"Vzz_1e21_V_per_m2": -1.41, "asymmetry": 0.86}, "Se3": {"Vzz_1e21_V_per_m2": -4.67, "asymmetry": 0.7}}}, "ground_state": {"method": "r²SCAN+rVV10", "program": "dft", "energy_above_hull_meV_per_atom": 49, "magnetic_order": "antiferromagnetic"}, "notes_on_the_results": {"notes": ["In 10²¹ V/m², Vzz comes out as −11.2 (asymmetry 0.75) at Np. That isn't given as a value, since the f shell may be partly filled, and this calculation can't be relied on for which of its orbitals are filled.", "Where the asymmetry is near 1, Vzz's sign and axis say little.", "The remaining notes are on the crystal's structure and ground state.", "The ground state's band edges weren't searched for again with spin–orbit coupling, so its gap with that may be too wide."]}, "run_times": {"this_property": ["r²SCAN+rVV10 single point with electric field gradients (24 atoms, 60 k-points, spin-polarised): 3.0 min on 16 vCPUs (Intel Xeon)."]}}